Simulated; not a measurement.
{"formula": "CsAgLaBr5", "space_group": "C2/c", "property": "spin–orbit splittings at the band edges", "method": {"name": "r²SCAN with spin–orbit coupling", "program": "dft", "known_error": "In our tests on 11 semiconductors with no atom heavier than tellurium, r²SCAN's split-off energies were typically 5% under the measured ones (in Carrier and Wei, arXiv:cond-mat/0403409), while its gaps are usually too narrow, and its spin splittings have had only one test against measurement (Sakano et al., arXiv:1205.3005)."}, "notes": ["The bands, and so the gap, were made self-consistent with spin–orbit coupling, with no atom moved.", "The crystal has an inversion, which with time reversal keeps every level twofold, so no band's spins are split.", "The remaining notes are on the crystal's structure and ground state.", "r²SCAN+rVV10 puts Cu's and Ag's filled d levels too high, so such a compound's gap is typically 1 to 2 eV too narrow, and can close."], "values": {"r²SCAN_gap_without_the_coupling_eV": 3.56, "r²SCAN_gap_with_the_coupling_eV": 3.48, "valence_top_at": "Γ", "conduction_bottom_at": "Γ", "valence_spin_splitting_meV": 0, "valence_spin_splitting_coefficient_α_eV_Å": 0, "conduction_spin_splitting_meV": 0, "conduction_spin_splitting_coefficient_α_eV_Å": 0}, "structure": {"cell": {"a": 9.297, "b": 12.946, "c": 10.72, "beta": 108.12}, "sites": [["Cs", "4e", 0, 0.3637, 0.25], ["Ag", "4e", 0, 0.6765, 0.25], ["La", "4a", 0, 0, 0], ["Br", "4e", 0, 0.0905, 0.25], ["Br", "8f", 0.1171, 0.2031, 0.6019], ["Br", "8f", 0.1882, 0.4262, 0.958]], "relaxed_in": "r²SCAN+rVV10", "starting_structure": "a calculated one from the Alexandria database"}, "ground_state": {"method": "r²SCAN+rVV10", "program": "dft", "energy_above_hull_meV_per_atom": 86, "magnetic_order": "none"}, "notes_on_the_results": {"notes": ["Without the coupling, neither edge is a threefold level that lies clear of the other bands, so no split-off energy is given."]}, "run_times": {"this_property": ["r²SCAN single point (16 atoms, 18 k-points): 10 s on 4 vCPUs (Intel Xeon).", "r²SCAN single point (16 atoms, 63 k-points): 17 s on 16 vCPUs (Intel Xeon).", "r²SCAN single point with band energies (16 atoms, 18 k-points, bands at 52 k-points): 21 s on 16 vCPUs (Intel Xeon).", "r²SCAN single point with band energies (16 atoms, 18 k-points, bands at 5 k-points): 15 s on 4 vCPUs (Intel Xeon).", "r²SCAN+SOC single point with band energies (16 atoms, 18 k-points, with a search for the band edges over many further k-points): 36 s on 16 vCPUs (Intel Xeon).", "Together these used 21 vCPU-minutes."]}}